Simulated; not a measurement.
{"formula": "K2TlLaBr6", "space_group": "R3", "property": "refractive index and optical absorption", "method": {"name": "r²SCAN+rVV10 by independent particles, moved to HSE06's gap, without excitons, local fields, phonons or spin–orbit coupling", "program": "dft", "known_error": "In our tests on 54 crystals with direct gaps over 1.2 eV, it missed the refractive index measured below the gap by 3% on average, while Abbe numbers were about a quarter too high, and absorption near the edge was often only half the measured."}, "notes": ["If p, d or f levels of Tl form a band edge, spin–orbit coupling mixes them, which can brighten a weak or forbidden transition, though not one that parity forbids. r²SCAN+rVV10 misplaces the f levels of La, so the transitions from or to them are unreliable.", "The onsets share the error of HSE06's gap. In our tests on ten halides of Tl or Pb, HSE06 without spin–orbit coupling missed the measured gap by 0.3 eV on average, either way.", "In our tests on five halides of Tl or Pb, HSE06's gap with the coupling was 0.4 to 1.0 eV narrower than the measured one.", "Coordinates of k are in the reciprocal axes of the conventional cell.", "The remaining notes are on the crystal's structure and ground state.", "Without spin–orbit coupling, the gap in r²SCAN+rVV10 of a halide of Tl or Pb is typically about 10% too narrow.", "With spin–orbit coupling a gap in r²SCAN+rVV10 is usually too narrow, so it needn't be nearer the real one than the gap without."], "caution": "Some of these results are doubtful; see the notes after them.", "structure": {"cell": {"a": 8.135, "c": 20.445}, "sites": [["K", "3a", 0, 0, 0], ["K", "3a", 0, 0, 0.4861], ["Tl", "3a", 0, 0, 0.2085], ["La", "3a", 0, 0, 0.6971], ["Br", "9b", 0.0028, 0.381, 0.4371], ["Br", "9b", 0.0532, 0.6682, 0.2722]], "relaxed_in": "r²SCAN+rVV10", "starting_structure": "a calculated one from the Alexandria database"}, "values": {"refractive_index_at_long_wavelengths": 1.75, "electronic_permittivity": 3.07, "refractive_index_at_589_nm": 1.79, "refractive_index_at_589_nm_by_polarisation": {"across c": 1.8, "along c": 1.78}, "birefringence_at_long_wavelengths": 0.016, "birefringence_at_589_nm": 0.017, "abbe_number": 27, "onset_of_direct_absorption_at_1_per_μm_eV": 4.96, "onset_above_band_gap_eV": 0.15, "onset_of_direct_absorption_at_10_per_μm_eV": 5.43, "direct_absorption_at_589_nm_per_μm": 0, "efficiency_of_an_ideal_solar_cell_0.5_μm_thick_by_direct_absorption_percent": 0.0}, "ground_state": {"method": "r²SCAN+rVV10", "program": "dft", "energy_above_hull_meV_per_atom": 76, "magnetic_order": "none"}, "notes_on_the_results": {"notes": ["Every transition is moved up by 0.98 eV, which makes the least direct gap 4.89 eV, as in HSE06. The band gap in HSE06 is 4.81 eV, and without phonons nothing is absorbed between the two.", "The transition across r²SCAN+rVV10's least direct gap, at the zone-boundary point k = (0, 0, 1.5), is forbidden or nearly so: its Kane energy 2|p|²/m is under 0.01 eV. The first transition at that point whose mean Kane energy is 1 eV or more lies 0.60 eV higher.", "The polarisations' onsets lie close together: their spread, from where one reaches 1 per μm to where all do, is 0.02 eV.", "Up to 12 eV, the mean ε₂, smoothed by 0.1 eV, has peaks of 0.55 at 5.1 eV, 2.5 at 5.7 eV, 5.4 at 6.7 eV and 3.4 at 9.7 eV.", "Spin–orbit coupling, which is left out, narrows the least direct gap by 0.35 eV, and may move the onsets by as much."]}, "run_times": {"this_property": ["HSE06 single point with band energies (10 atoms, 16 k-points, bands at 2 k-points): 24 s on 16 vCPUs (Intel Xeon).", "r²SCAN+rVV10 single point with independent-particle optics (10 atoms, 50 k-points, 120 bands, k·p interpolation between the k-points): 86 s on 4 vCPUs (Intel Xeon).", "r²SCAN+rVV10 single point with independent-particle optics (10 atoms, 50 k-points, 1 k-point for the optics, 43 empty bands): 52 s on 4 vCPUs (Intel Xeon).", "Together these used 16 vCPU-minutes."]}}